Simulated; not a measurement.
{"formula": "C17H19ClN2Ti", "space_group": "P-1", "property": "band gap", "method": {"name": "HSE06, without phonons or spin–orbit coupling, but for the values that name the coupling", "program": "dft", "known_error": ""}, "notes": ["Coordinates of k are in the reciprocal axes of the conventional cell."], "structure": {"cell": {"a": 8.325, "b": 9.892, "c": 10.166, "alpha": 98.31, "beta": 92.7, "gamma": 112.61}, "sites": [["N", "2i", 0.1078, 0.0741, 0.4201], ["N", "2i", 0.3428, 0.5987, 0.0163], ["H", "2i", -0.0608, 0.4394, 0.1824], ["H", "2i", -0.0211, 0.4988, 0.646], ["H", "2i", 0.0462, 0.7301, 0.0047], ["H", "2i", 0.0728, 0.2672, 0.2785], ["H", "2i", 0.086, 0.9993, 0.891], ["H", "2i", 0.1434, 0.5891, 0.2305], ["H", "2i", 0.2114, 0.798, 0.1396], ["H", "2i", 0.1222, 0.9182, 0.0842], ["H", "2i", 0.3152, 0.0977, 0.9074], ["H", "2i", 0.2532, 0.5681, 0.5862], ["H", "2i", 0.2722, 0.3888, 0.1173], ["H", "2i", 0.2065, -0.0283, 0.759], ["H", "2i", 0.2873, 0.4336, 0.4711], ["H", "2i", 0.3951, 0.0332, 0.3615], ["H", "2i", 0.449, 0.5399, 0.6041], ["H", "2i", 0.4907, 0.2933, 0.5633], ["H", "2i", 0.4065, 0.8472, 0.7989], ["H", "2i", 0.4212, 0.1224, 0.621], ["H", "2i", 0.4482, 0.711, 0.2692], ["Ti", "2i", 0.0094, 0.137, 0.5731], ["C", "2i", 0.0117, 0.5379, 0.2588], ["C", "2i", 0.0477, 0.2399, 0.8065], ["C", "2i", 0.0809, 0.3593, 0.7344], ["C", "2i", 0.0907, 0.8051, 0.1015], ["C", "2i", 0.1743, 0.1785, 0.7803], ["C", "2i", 0.1869, 0.2427, 0.2604], ["C", "2i", 0.1959, 0.055, 0.8373], ["C", "2i", 0.2192, 0.1411, 0.3307], ["C", "2i", 0.2288, 0.3725, 0.6648], ["C", "2i", 0.2868, 0.2608, 0.6925], ["C", "2i", 0.3078, 0.4837, 0.5769], ["C", "2i", 0.2968, 0.3097, 0.1701], ["C", "2i", 0.3678, 0.1098, 0.307], ["C", "2i", 0.4453, 0.2399, 0.6487], ["C", "2i", 0.4442, 0.2771, 0.148], ["C", "2i", 0.4395, 0.6531, 0.9424], ["C", "2i", 0.4785, 0.1765, 0.2171], ["Cl", "2i", 0.2054, 0.8013, 0.5178]], "relaxed_in": "r²SCAN+rVV10", "starting_structure": "a measured one from the Crystallography Open Database"}, "values": {"band_gap_eV": 2.52, "gap_type": "indirect, but nearly direct", "valence_top_at": "zone-boundary point k = (0.5, 0, −0.5)", "conduction_bottom_at": "zone-boundary point k = (0.5, −0.5, 0.5)", "least_direct_gap_eV": 2.54, "least_direct_gap_at": "zone-boundary point k = (0.5, 0, −0.5)", "band_gap_with_spin_orbit_eV": 2.52}, "ground_state": {"method": "r²SCAN+rVV10", "program": "dft", "energy_above_hull_meV_per_atom": 161, "band_gap_eV": 1.61, "magnetic_order": "none"}, "notes_on_the_results": {"notes": ["Spin–orbit coupling doesn't change the gap in r²SCAN on this structure, and so is taken not to change HSE06's."]}, "run_times": {"this_property": ["HSE06 single point with band energies (80 atoms, 12 k-points, bands at 6 k-points): 41 s on 32 vCPUs (Intel Xeon).", "r²SCAN single point, 2 runs (80 atoms): 13 s (18 k-points) and 32 s (60 k-points) on 16 vCPUs (Intel Xeon).", "r²SCAN single point with band energies, 2 runs (80 atoms, 18 k-points): 25 s (bands at 37 k-points) and 42 s (bands at 69 k-points) on 16 vCPUs (Intel Xeon).", "r²SCAN+SOC single point with band energies (80 atoms, 18 k-points, with a search for the band edges over many further k-points): 45 s on 16 vCPUs (Intel Xeon).", "Together these used 64 vCPU-minutes.", "Of these, the runs added for a study of the band edges with spin–orbit coupling (methods run: r²SCAN, r²SCAN+SOC) used 42 vCPU-minutes.", "A calculation may also rest on runs that weren't added for it."]}}